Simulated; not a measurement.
{"film": "amorphous In–Ga–Zn oxide (In:Ga:Zn = 1:1:2)", "defect": "an oxygen vacancy", "method": "Plane-wave PAW DFT in VASP 6.6.1, with the potentials In_d, Ga_d_GW, Zn, O and H, at 450 eV, in a periodic amorphous cell of about 72 metal atoms, made self-consistent at the one k-point (¼, ¼, ¼). Each run begins with a rough one in PBEsol, which in a charged cell gives a BRMIX warning, as it starts from neutral atoms. Every run is a single point at a structure that r²SCAN relaxed in our DFT code, in a cell that a learned potential had quenched. A defect's structure is a minimum from a search about one site. It needn't be the lowest there, nor its charge the stable one. The cell has one defect for about 100 O, and a uniform background cancels any charge. Its O are matched to the perfect film's by the least movement, which also names any vacant site, and a distance from the defect is from the nearest of that site and its H. r²SCAN and LAK are meta-GGAs, and HSE06 is a screened hybrid. A shift is a core electron's binding energy, as XPS sees it, less its element's mean in the perfect cell. An initial-state shift has no hole, and is that of the depth of r²SCAN's 1s level, for the metals too. A shift with the hole comes from the cost in total energy of taking an electron from one atom's O 1s, In 3d, Ga 2p or Zn 2p shell and out of the cell, while the valence electrons relax, without spin, and the atoms and the other core electrons are held. That cost less the 1s level's depth is set against its mean over eight O, or two atoms of that metal, drawn at random from the perfect cell, and the difference is added to the initial-state shift. A defect's cell is aligned with the perfect one on the levels of the half of the atoms that lie furthest from the defect. The atoms described are any hydroxyl's O, the nearest metal to any H on metal and, where electrons are trapped, the nearby metal or pair of metals whose spheres gain most s electrons in r²SCAN. Beside an H, those must also match the metals that hold the electrons in our DFT code. If that leaves no O or no metal, the most changed one is added, which is that within 4 Å whose 1s level the defect moves most, up or down. In, Ga and Zn count as bonded to O within 2.65, 2.35 and 2.5 Å, and to H within 2.45, 2.2 and 2.25, and H to O within 1.3.", "film's_making": "The film is modelled by 8 cubic, periodic and stoichiometric cells of 162 atoms, with no surface and no hydrogen of their own. A learned potential cooled each from a melt, at 30 K/ps from 1,900 to 700 K, at no pressure. Most compositions were cooled more slowly, but those like this one then tend to crystallise. r²SCAN relaxed the cells to zero pressure, though a cube keeps a shear stress of about 1 GPa, and aged them: it put a vacancy (neutral, and +2) or a proton at each O, or a hydride beside each metal atom, relaxed, undid that and relaxed again, and kept any form that was over 0.04 eV lower with no O–O or metal–metal bond. A wider search can still find lower ones. A sputtered or ALD film isn't made so, and its structure may differ.", "known_errors": "An initial-state shift can have the wrong sign beside a defect: in our first 450 or so defects, r²SCAN's hole added 0.4 to 1.0 eV at a hydroxyl, and took 0.3 to 1.0 eV from a metal with trapped electrons, 0.2 ± 0.1 from a hydride's metal and 0.1 ± 0.2 from an O beside a vacancy. Beside a charged defect that was alone, with no free carriers, the shifts would be roughly 0.2 eV higher for each positive charge and lower for each negative one, which can be 100% of them, and that isn't added. The few drawn atoms leave the zero of the shifts with a hole unsure by about 0.04 eV, or 8% of a shift of 0.5 eV. In five defects' cells, a cutoff of 600 eV or four k-points moved r²SCAN's shifts by at most 0.01 eV, or 2% of their mean size. Between gases, such shifts were within about 5% of those of PySCF with all electrons, though each metal had only two or three gases. No larger cell was tried, and no second code has repeated a film.", "lab_check": "Against hydroxyls' measured O 1s shifts in eight crystalline hydroxides and oxyhydroxides, r²SCAN's were 14% (0.16 eV) off on average, mostly too small, which passes our bar of 25%. LAK's and HSE06's were 12% off. In amorphous InGaZnO₄, ZnGa₂O₄ and ZnAl₂O₄, seven separations of O 1s from a metal's line, less the same in that metal's own oxide, were 92% (0.23 eV) off in r²SCAN, which misses that bar, though the sources themselves scatter by 0.1 to 0.3 eV. The shifts of metal–metal bonds in GaSe and InSe had the right sign and were 33% too small, but are too few for a test. No shift at a vacancy or a hydride was checked.", "series": "XPS shifts: oxygen vacancies in amorphous In–Ga–Zn oxide (In:Ga:Zn = 1:1:2)", "cell": {"name": "cell 8, site 130", "atoms_with_no_defect": "In18 Ga18 Zn36 O90", "side_Å": 12.73, "film's_density_g/cm³": 5.67}, "charge": "+2", "metals_about_the_vacant_site_in_the_perfect_film": "InGa2", "atoms_within_4_Å_of_the_defect_or_described_below,_by_their_numbers_in_this_cell,_xyz_in_Å": "the vacant site: 0.00 0.00 0.00; Ga 29: -0.11 -1.72 0.50; O 126: -0.46 -1.39 -1.27; O 115: 0.39 -0.42 1.91; In 2: -0.34 1.64 1.71; Ga 28: -0.53 -0.15 -2.64; O 135: -1.95 1.95 0.43; O 91: 1.63 -2.29 0.63; O 129: 0.11 2.62 -1.63; Ga 21: 2.15 -1.17 2.02; O 121: 1.50 2.51 1.25; O 125: -1.31 -2.59 1.56; O 144: -2.00 0.84 -2.69; O 150: -2.07 0.58 2.75; In 10: -2.07 2.51 -1.53; O 114: 3.38 -0.06 1.26; O 89: 1.00 0.59 -3.42; Zn 61: -3.35 0.91 1.30; Zn 53: 1.12 3.54 -0.31; Zn 60: 0.11 -2.71 -2.66; In 12: -1.05 -1.21 3.47; Zn 49: 3.24 1.83 0.89", "about_this_form": ["A wider search in r²SCAN has since found a lower form at this site and charge."], "atoms": [{"line": "O 1s of atom 115", "is": "the most changed O within 4 Å", "neighbours_(and_how_many_O_each_metal_has)": "Ga at 1.91 Å (4 O), Ga at 1.98 Å (4 O), In at 2.19 Å (5 O), In at 2.26 Å (6 O)", "from_the_defect_Å": 2.0, "in_the_perfect_film": "Ga at 1.83 Å (4 O), Zn at 2.07 Å (4 O), In at 2.16 Å (6 O), In at 2.29 Å (6 O)", "moved_from_there_Å": 0.94, "initial-state_shift_in_r²SCAN_eV": 0.9, "of_which_the_change_from_the_perfect_film_eV": 0.92, "shift_with_the_hole_eV": {"r²SCAN": 0.98, "LAK": 1.02, "HSE06": 1.04}}, {"line": "Ga 2p of atom 29", "is": "the most changed metal within 4 Å", "neighbours": "O at 1.82, 1.83, 1.84 and 1.98 Å; nearest metal Ga at 2.78 Å", "from_the_defect_Å": 1.79, "in_the_perfect_film": "O at 1.83, 1.84, 1.85 and 1.86 Å; nearest metal Ga at 3.05 Å", "moved_from_there_Å": 0.29, "initial-state_shift_in_r²SCAN_eV": 0.61, "of_which_the_change_from_the_perfect_film_eV": 0.61, "shift_with_the_hole_eV": {"r²SCAN": 0.62, "LAK": 0.62, "HSE06": 0.69}}], "other_atoms_within_4_Å": {"columns": "the atom (and its neighbours), its distance from the defect in Å, its initial-state shift in r²SCAN, and the change in that from the perfect film, in eV", "rows": ["O 126 (Ga2Zn, was InGaZn2) 1.93 0.90 0.46", "In 2 (5 O, was 6 O) 2.39 0.04 0.36", "Ga 28 (4 O) 2.70 0.43 0.19", "O 135 (In2Zn) 2.79 -0.30 0.29", "O 91 (Ga2Zn) 2.88 0.06 0.00", "O 129 (InGaZn, was InGa2Zn) 3.09 -0.40 -0.54", "Ga 21 (4 O) 3.17 0.10 0.43", "O 121 (InZn2) 3.18 -0.50 0.06", "O 125 (In2GaZn, was InGaZn) 3.30 0.25 0.35", "O 144 (InGaZn, was InGaZn2) 3.46 0.06 -0.12", "O 150 (In3Zn) 3.49 -0.24 0.11", "In 10 (5 O) 3.59 -0.04 -0.30", "O 114 (Ga2Zn) 3.61 0.12 0.08", "O 89 (InGa2Zn, was Ga2Zn) 3.61 0.72 0.51", "Zn 61 (4 O) 3.70 0.04 0.14", "Zn 53 (4 O) 3.73 -0.51 -0.23", "Zn 60 (4 O) 3.79 0.56 0.57", "In 12 (6 O) 3.82 0.12 0.30", "Zn 49 (4 O) 3.82 -0.36 -0.07"]}, "initial-state_shifts_in_r²SCAN_of_the_cell's_89_O": {"mean_change_from_the_perfect_film_of_the_11_within_4_Å_eV": 0.19, "greatest_eV": {"here": 0.9, "at_the_same_sites_in_the_perfect_film": 0.78}, "number_over_+0.8_eV": {"here": 4, "at_the_same_sites_in_the_perfect_film": 0}}, "rough_addition_to_the_shifts_beside_the_defect_if_it_were_alone,_with_no_background_or_free_carriers,_as_a_point_charge_in_the_film's_calculated_static_permittivity_eV": 0.46, "mean_seconds_for_one_hole_on_16_vCPUs,_with_the_last_two_starting_from_r²SCAN's_orbitals": {"the start in PBEsol": 198, "r²SCAN": 292, "LAK": 346, "HSE06": 2011}, "run_times": ["r²SCAN ground state, with core levels and field gradients, in VASP, 2 runs (161 to 162 atoms): 467 to 724 s each on 16 vCPUs (AMD EPYC, Intel Xeon).", "single points with a core hole in r²SCAN, then LAK, then HSE06, in VASP, 2 runs (161 atoms): 2,832 to 2,866 s each on 16 vCPUs (Intel Xeon).", "LAK ground state, with core levels and field gradients, in VASP (161 atoms): 707 s on 16 vCPUs (Intel Xeon).", "HSE06 ground state, with core levels and field gradients, in VASP (161 atoms): 2,425 s on 16 vCPUs (AMD EPYC)."]}